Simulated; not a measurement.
{"series": "CH3NCH* → CH2NCH* + H* on IrSi(011)", "what_changes": "the layer that covers the face", "about": "These values are gathered from the members' own records, and the series may have further members that aren't given here. A pair of members is compared in the methods that have both. The methods disagree on it if two put it in opposite orders, each by more than any stated margin, and it's otherwise too close to tell if one is within that margin. Signs are counted likewise. A percentage is null where the mean size is within the margin. Agreement between methods doesn't show that they're right.", "quantities": [{"quantity": "the top above the reactants, in eV", "methods_and_checks": ["Plane-wave PAW DFT. rev-vdW-DF2 made the structures and vibrations, from starts that learned potentials proposed, and r²SCAN+rVV10, optB88-vdW and RPBE are single points on those structures. optB88-vdW is close kin to rev-vdW-DF2, so their agreement shows little. RPBE has no dispersion, so it binds large fragments too weakly, to the slab and to each other. A star marks what is adsorbed. Energies are electronic, with no zero-point energy unless they say so. PET-MAD ran with D3 dispersion. A covered cell keeps its whole layer, and no barrier to getting through that is counted. Against 15 barriers of small molecules on Ru, Rh, Ir and NiAl, derived from measurements (three are those of functionals that match molecular beams, one of them RPBE), the mean absolute error was 0.41 eV (46% of the mean size) in rev-vdW-DF2, 0.50 (55%) in r²SCAN+rVV10, 0.35 (39%) in optB88-vdW and 0.16 (18%) in RPBE. On average rev-vdW-DF2 put the 7 from the gas 0.56 eV (77%) too low, the 5 splittings on the surface 0.29 eV (31%) too low and the 3 recombinations 0.28 eV (22%) too high. In rev-vdW-DF2, 29 differences between them of over 0.2 eV (0.87 on average) were 58% off, and 86% had the right sign. So rev-vdW-DF2 missed our pass mark (0.2 eV and 25%, with differences under 50% off and 85% right in sign). RPBE met it. Trends between faces are barely tested. No measured case had a halogen, a precursor or a large ligand, or was on Mo or a silicide. That check is of clean faces. Among spectators only two values were checked, water's binding among O on Ru and CO's barrier to burning among O on Rh (with 0.44 of a layer, against the measured 0.5), and the mean absolute error was 0.18 eV (20% of the mean size) in rev-vdW-DF2, 0.33 (37%) in r²SCAN+rVV10, 0.18 (21%) in optB88-vdW and 0.27 (30%) in RPBE. These are too few for a pass."], "members": [{"member": "none", "rev-vdW-DF2": 1.3, "r²SCAN+rVV10": 1.48, "optB88-vdW": 1.31, "RPBE": 1.55}, {"member": "Si*, 12 in the cell, or 7.6 a nm²", "note": "Its own record lists doubts.", "rev-vdW-DF2": 1.13, "r²SCAN+rVV10": 1.16, "optB88-vdW": 1.13, "RPBE": 1.19}], "agreement": {"margin": 0.05, "all methods but RPBE": {"on_each_member's_sign": {"agree": 2, "disagree": 0}, "on_each_pair's_order": {"agree": 1, "disagree": 0}}, "all methods": {"on_each_member's_sign": {"agree": 2, "disagree": 0}, "on_each_pair's_order": {"agree": 1, "disagree": 0}}, "r²SCAN+rVV10 against rev-vdW-DF2": {"on_each_member's_sign": {"agree": 2, "disagree": 0}, "on_each_pair's_order": {"agree": 1, "disagree": 0}, "mean_difference": 0.105, "mean_absolute_difference_as_percent_of_the_mean_size": 8.6, "mean_absolute_difference_in_changes_between_members_as_percent_of_their_mean_size": 88.2}, "optB88-vdW against rev-vdW-DF2": {"on_each_member's_sign": {"agree": 2, "disagree": 0}, "on_each_pair's_order": {"agree": 1, "disagree": 0}, "mean_difference": 0.005, "mean_absolute_difference_as_percent_of_the_mean_size": 0.4, "mean_absolute_difference_in_changes_between_members_as_percent_of_their_mean_size": 5.9}, "RPBE against rev-vdW-DF2": {"on_each_member's_sign": {"agree": 2, "disagree": 0}, "on_each_pair's_order": {"agree": 1, "disagree": 0}, "mean_difference": 0.155, "mean_absolute_difference_as_percent_of_the_mean_size": 12.8, "mean_absolute_difference_in_changes_between_members_as_percent_of_their_mean_size": 111.8}}}]}